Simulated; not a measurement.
{"formula": "La5AgAl4", "space_group": "P4/mmm", "property": "electric field gradients and quadrupole couplings", "method": {"name": "r²SCAN", "program": "dft", "known_error": "In our tests on 74 crystals, 83 quadrupole couplings of various elements lay typically 10% from the measured ones, and within 25% four times in five, though small ones can be far off."}, "notes": ["The gradients are for atoms at rest. Vzz is the tensor's principal value of largest size. A coupling is the size of eQVzz/h, for the isotope's tabulated quadrupole moment Q (Stone, IAEA, INDC(NDS)-0833, 2021). A site's number counts its element's sites in the structure's order.", "At La1, La2, La3 and Ag, a coarser mesh of k-points may change the gradient by up to a quarter, or by 0.04 × 10²¹ V/m² where it is small."], "caution": "Some of these results are doubtful; see the notes after them.", "values": {"sites": {"La1": {"Vzz_1e21_V_per_m2": -1.82, "asymmetry": 0.0, "isotope": "139La", "quadrupole_coupling_size_MHz": 9.04, "highest_NQR_line_MHz": 1.94}, "La2": {"Vzz_1e21_V_per_m2": -2.97, "asymmetry": 0.0, "isotope": "139La", "quadrupole_coupling_size_MHz": 14.8, "highest_NQR_line_MHz": 3.17}, "La3": {"Vzz_1e21_V_per_m2": -3.49, "asymmetry": 0.0, "isotope": "139La", "quadrupole_coupling_size_MHz": 17.4, "highest_NQR_line_MHz": 3.72}, "Ag": {"Vzz_1e21_V_per_m2": -3.01, "asymmetry": 0.0}, "Al1": {"Vzz_1e21_V_per_m2": -0.12, "asymmetry": 0.0, "Vzz_axis": "along c", "isotope": "27Al", "quadrupole_coupling_size_MHz": 0.411, "highest_NQR_line_MHz": 0.123}, "Al2": {"Vzz_1e21_V_per_m2": -0.91, "asymmetry": 0.0, "Vzz_axis": "along c", "isotope": "27Al", "quadrupole_coupling_size_MHz": 3.22, "highest_NQR_line_MHz": 0.965}}}, "structure": {"cell": {"a": 3.776, "c": 19.447}, "sites": [["La", "1a", 0, 0, 0], ["La", "2g", 0, 0, 0.198], ["La", "2g", 0, 0, 0.3963], ["Ag", "1d", 0.5, 0.5, 0.5], ["Al", "2h", 0.5, 0.5, 0.0986], ["Al", "2h", 0.5, 0.5, 0.2995]], "relaxed_in": "r²SCAN", "starting_structure": "a calculated one from the Alexandria database"}, "ground_state": {"method": "r²SCAN", "program": "dft", "energy_above_hull_meV_per_atom": 69, "magnetic_order": "none"}, "notes_on_the_results": {"notes": ["At Al1, a coarser mesh of k-points changes the gradient by 13%.", "By Löwdin's projections, Al1's p orbital along the axis of Vzz holds 0.70 electrons, and the two across it 0.69 each on average; Al2's p orbital along the axis of Vzz holds 0.77 electrons, and the two across it 0.68 each on average. These counts move charge from anions to cations, so they compare only between sites with like neighbours, and to about 0.03 electron. In our tests an imbalance of under 0.2 electron followed the gradient poorly."]}, "run_times": {"this_property": ["r²SCAN single point with electric field gradients, 2 runs (10 atoms): 8 s (676 k-points) and 15 s (1,350 k-points) on 16 vCPUs (AMD EPYC).", "r²SCAN single point (10 atoms, 324 k-points): 24 s on 4 vCPUs (AMD EPYC).", "Together these used 7.7 vCPU-minutes."]}}